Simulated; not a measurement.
{"formula": "Ag3NpCl8", "space_group": "R-3m", "property": "Mössbauer parameters", "of": {"nucleus": "237Np"}, "method": {"name": "r²SCAN+rVV10", "program": "dft", "known_error": "In our tests its isomer shifts missed 6 measured ones by 6 mm/s on average, of a range of 92."}, "notes": ["The parameters are for atoms at rest. They are calculated with harder PAW data than usual. Velocities are for the γ ray of 59.54 keV.", "The isomer shift is against NpAl₂, from the density at the nucleus by a straight line that is fitted to the measured shifts of 6 sites. So few sites, of which only one is in a metal, make the known error itself unsure. The one of Np(VI) was missed by 16 mm/s when it was left out of the fit. We haven't compared this nucleus's calculated couplings with measured ones.", "Spin–orbit coupling is left out, which can move the gradients at and beside Np. In our tests it moved some heavy elements' by next to nothing, and Bi's in Bi₂Se₃ by over half.", "The remaining notes are on the crystal's structure and ground state.", "A partly filled 5f shell has several states in r²SCAN, and a calculation can end in one that is up to 0.1 eV per atom above the lowest, with another gap and another ranking of the magnetic orders.", "The ground state's moments on neptunium are the spins alone, without the orbital moments that spin–orbit coupling brings. The real moments on neptunium, and their order, may be quite different, or they may vanish.", "Without a U, r²SCAN+rVV10 can turn an insulating oxide or halide with moments into a metal.", "r²SCAN+rVV10 can give a metal moments that are too large, or that the real one lacks, and can choose the wrong order."], "caution": "Some of these results are doubtful; see the notes after them.", "structure": {"cell": {"a": 7.829, "c": 17.164}, "sites": [["Ag", "9d", 0.5, 0, 0.5], ["Np", "3b", 0, 0, 0.5], ["Cl", "6c", 0, 0, 0.2334], ["Cl", "18h", 0.1559, 0.8441, 0.5894]], "relaxed_in": "r²SCAN+rVV10", "starting_structure": "a calculated one from the Alexandria database"}, "values": {"sites": {"Np": {"isomer_shift_mm_per_s": -6, "quadrupole_coupling_mm_per_s": null}}}, "ground_state": {"method": "r²SCAN+rVV10", "program": "dft", "energy_above_hull_meV_per_atom": 26, "magnetic_order": "antiferromagnetic", "kind_of_order_is_decided_in_this_method": false}, "notes_on_the_results": {"notes": ["At Np the quadrupole coupling comes out as 12.38 mm/s in size. That isn't given as a value, since a coarser mesh of k-points changes it by 10.16 mm/s.", "No quadrupole coupling is given as a value, since the f shell may be partly filled, and this calculation can't be relied on for which of its orbitals are filled.", "No hyperfine field is given, since at Np it usually comes mostly from the 5f electrons' orbital moment, which needs spin–orbit coupling.", "The remaining notes are on the crystal's structure and ground state.", "The magnetic order is undecided, since the orders that were compared may have ended in different structures or states.", "In its magnetic order, a distortion strains the crystal by up to 0.3% and shifts atoms by up to 0.04 Å, which is averaged out in the structure that is given.", "The ground state's Fermi level lies about 0.1 eV below a gap of about 1.1 eV, with 4 holes between them for every 48 atoms. r²SCAN puts the filled 5f levels of neptunium too high and the empty ones too low, which can close a gap."]}, "run_times": {"this_property": ["r²SCAN+rVV10 single point with electric field gradients, 2 runs (48 atoms, spin-polarised, 800 eV cutoff): 41 min (48 k-points) and 53 min (96 k-points) on 32 vCPUs."]}}